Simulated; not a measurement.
{"defect": "Au in place of Si", "place": "2.0 Å into the Si from interface 1, the (001) interface of Si₀.₇₅Ge₀.₂₅ under Si", "stack": "Si₀.₇₅Ge₀.₂₅ on Si(001)", "series": ["an impurity on one Si site of Si (at atom Si140) in a stack of Si₀.₇₅Ge₀.₂₅ on Si(001), by its element"], "model": "The clean cell has 240 atoms and is 12.2 × 12.2 Å in the plane. It repeats 17 Å of Si₀.₇₅Ge₀.₂₅ and 16 Å of Si, with no vacuum. The cell is a coherent (001) superlattice of 17 Å of Si₀.₇₅Ge₀.₂₅ and 16 Å of Si, with Si's r²SCAN lattice constant in the plane (a = 5.444 Å). The Si₀.₇₅Ge₀.₂₅ is compressed by 0.9%. The alloy is quasi-random, with nearly its mean composition in each plane, and its band edges are those of a small cell that was chosen to match larger random ones'. It was built from the ideal lattices, and r²SCAN relaxed its atoms and, with the alloy ordered, its period.", "method": "Plane-wave PAW DFT in our DFT code, with waves that fade out about a cutoff of 510 eV and end at 561, the one k-point (¼, ¼, ¼) and 0.01 eV of Gaussian smearing. The meta-GGA r²SCAN and the screened hybrid HSE06 each relaxed all the atoms, at a fixed lattice. The learned potential PET-MAD, which knows no charge, relaxed 46 starts near this site and proposed 10 forms. Rough neutral single points, and then the relaxed states' orbitals, suggested which charges could be stable with the Fermi level between about -0.3 and 1.1 eV on HSE06's scale below. No charge past ±4 was tried, nor past ±2 in a cell that differs from the clean one only by an O atom or an added H. r²SCAN relaxed the likeliest forms, and some that were built by rule, with the charge +3, +2, +1, 0, −1, −2 or −3. In each charge that it held, it also relaxed any new form among the lowest two that another learned potential found from those forms and 32 or more distortions. That search had two rounds, whose starts and forms are counted together, repeats included. The second had more and other distortions, and handed up to twice as many forms to r²SCAN. HSE06 relaxed the lowest of them and further starts, with the charge +3, +2, +1, 0, −1, −2 or −3. Each charge's lowest state was then solved again, in every functional, with a free spin and a search for lower electronic states. A charge counts only if it stays at the defect. Its periodic images are removed by this study's own solution of Komsa and Pasquarello's model, with a Gaussian charge and a fitted dipole between layers of calculated permittivity, lined up at the far atoms. As a check, HSE06 relaxed each state again in a cell of twice the area, without that search. A layer's band edges are calculated apart, in the same functional on a k-mesh, and lined up by the potential at its inner atoms. They are the bulk material's, and lack a thin layer's confinement, though a monolayer's are those of the lone sheet. A crystal's have r²SCAN's shift from spin–orbit coupling, which nothing else has, and a glass's lie in the tails of its bands. No energy has vibrations or temperature.", "known_errors": "Against 10 measured levels of dangling bonds at Si and SiC under SiO₂, HSE06 was 0.58 eV off on average (28% of the gap). That failed our check, as it did no better between like cases than predicting no change. On Si its +1/0 levels were on average 0.31 eV too low (28%), and its 0/−1 levels 0.13 eV too high (12%). On SiC those of a C adatom over a second-layer C, which may not be the measured centre, were 2.01 eV too high (62%). Against 46 measured levels of main-group defects in bulk crystals, placed in the middle of such stacks' channels, HSE06 gave a value for 43, and was 0.13 eV off on average (7% of the gap). That missed our marks, but beat predicting no change between like cases. Against 24 measured levels of transition metals placed likewise, HSE06 was 0.18 eV off on average (13% of the gap). That passed our check. Against 7 measured valence offsets of heterojunctions, HSE06 was 0.12 eV off on average (23% of their size). That missed our marks, but beat predicting no change between like cases. HSE06's isotropic hyperfine couplings were a median of 22% from 9 measured ones. That missed our marks, but beat predicting no change between like cases. This stack's HSE06 barrier for holes from Si₀.₇₅Ge₀.₂₅ into Si, as a mean over its interfaces, is 0.04 eV (21%) over the median of 4 laboratories' measurements. A 4×4 k-mesh moved r²SCAN's formation energies of seven defects by up to 0.03 eV (about 1%) in a stack on Si that is 12 Å wide, and a Si vacancy's by 0.18 eV (about 5%) in one of 11 Å. The search for forms had one round unless the method says two, and it can miss a lower one, above all in a glass. After one round, a harder search put some charge over 0.1 eV lower in r²SCAN in 18 of 70 random defects, by 0.55 eV on average (19% of those formation energies) and up to 1.3. After two, a third round did so in 8 of 50 others, by 0.47 eV on average (23% of those formation energies) and up to 1.0. A state with fewer than two unpaired electrons had our DFT code's light search for lower electronic states, and its standard one lowered none of 180 such states. In 139 defects, VASP's r²SCAN levels on the same structures differed by 0.02 eV on average (0.8% of the first layer's HSE06 gap).", "notes": ["At a level outside the gap of Si₀.₇₅Ge₀.₂₅, one of the two charges would in time give its carrier to those bands. It stays at the defect here, since this thin cell's gap is wider or its own atoms hold it."], "conventions": "Edges, levels and orbitals count from each functional's own valence edge of Si₀.₇₅Ge₀.₂₅, where that layer comes nearest to the defect. A formation energy has the Fermi level there, and exchanges atoms with fcc Au and Si. A solid element has its r²SCAN structure, a dense k-mesh, and no spin unless it's Cr, Mn, Fe, Co or Ni. A hybrid's energy for a metal is a doubtful zero, as the program often warned there of an unstable state, and its search lowered Co and Ni by 0.1 to 0.3 eV an atom. Atoms keep their numbers in the clean stack. The near atoms' places count from the defect's centre, with z across the layers. Each is at its periodic image nearest that, so a bond may cross the cell's edge. An IAO charge is an atom's charge in our DFT code's intrinsic atomic orbitals. A distortion includes any shift of whole layers against each other, which so small a cell can exaggerate.", "the_site_in_the_clean_stack_in_HSE06": {"atoms": [{"atom": "Si140", "bonds_angstrom": ["Si 2.354", "Si 2.355", "Si 2.359", "Si 2.362"], "bond_angles_degrees": [108.4, 109.5, 109.5, 109.5, 109.8, 110.1], "iao_charge": 0.0}]}, "band_edges_eV": {"HSE06": {"Si₀.₇₅Ge₀.₂₅": {"valence": 0.0, "conduction": 0.91}, "Si": {"valence": -0.26, "conduction": 0.86}}, "HISS": {"Si₀.₇₅Ge₀.₂₅": {"valence": 0.0, "conduction": 1.17}, "Si": {"valence": -0.28, "conduction": 1.12}}, "TASK": {"Si₀.₇₅Ge₀.₂₅": {"valence": 0.0, "conduction": 0.83}, "Si": {"valence": -0.25, "conduction": 0.75}}, "r²SCAN": {"Si₀.₇₅Ge₀.₂₅": {"valence": 0.0, "conduction": 0.57}, "Si": {"valence": -0.24, "conduction": 0.52}}, "G₀W₀ from HSE06, in the bulk crystal, on HSE06's scale, with no like correction to the defect's levels": {"known_error": "G₀W₀'s edges aren't shown to be better than the hybrids'. It has no vertex terms or vibrations, its gap of Si is 1.41 eV, or 26% over the 1.12 measured at room temperature, and a start from r²SCAN made seven crystals' gaps 6 to 15% narrower.", "Si₀.₇₅Ge₀.₂₅": {"valence": -0.55, "conduction": 0.62}, "Si": {"valence": -0.81, "conduction": 0.6}}}, "lowest held charges as the Fermi level rises through the gap of Si₀.₇₅Ge₀.₂₅": {"HSE06": ["+1", "0", "−1", "−2"], "HISS": ["+1", "0", "−1", "−2"], "TASK": ["0", "−1", "−2"], "r²SCAN": ["0", "−1"]}, "charge_transition_levels": [{"charges": "+2/+1", "eV": {"HSE06": -0.35, "HISS": -0.33, "TASK": -0.39, "r²SCAN": -0.33}, "against Si₀.₇₅Ge₀.₂₅": {"under the valence edge": ["HSE06", "HISS", "TASK", "r²SCAN"]}, "in_HSE06": {"both_charges_can_be_the_lowest": true, "mass_weighted_distortion_angstrom_root_u": 2.0, "from the edges of Si₀.₇₅Ge₀.₂₅, eV": {"over_valence": -0.35, "under_conduction": 1.26}, "from the edges of Si, eV": {"over_valence": -0.09, "under_conduction": 1.22}, "at the fixed atoms of charge +2": {"vertical_level_eV": -0.24, "relaxation_energy_eV": 0.11}, "eV in a cell of twice the area": -0.39}}, {"charges": "+1/0", "eV": {"HSE06": 0.05, "HISS": 0.09, "TASK": -0.05, "r²SCAN": -0.05}, "against Si₀.₇₅Ge₀.₂₅": {"in the gap": ["HSE06", "HISS"], "under the valence edge": ["TASK", "r²SCAN"]}, "in_HSE06": {"both_charges_can_be_the_lowest": true, "mass_weighted_distortion_angstrom_root_u": 2.0, "from the edges of Si₀.₇₅Ge₀.₂₅, eV": {"over_valence": 0.05, "under_conduction": 0.86}, "from the edges of Si, eV": {"over_valence": 0.31, "under_conduction": 0.82}, "at the fixed atoms of charge +1": {"vertical_level_eV": 0.15, "relaxation_energy_eV": 0.1}, "at the fixed atoms of charge 0": {"vertical_level_eV": -0.04, "relaxation_energy_eV": 0.09}, "eV in a cell of twice the area": 0.03}}, {"charges": "0/−1", "eV": {"HSE06": 0.37, "HISS": 0.5, "TASK": 0.23, "r²SCAN": 0.22}, "against Si₀.₇₅Ge₀.₂₅": {"in the gap": ["HSE06", "HISS", "TASK", "r²SCAN"]}, "in_HSE06": {"both_charges_can_be_the_lowest": true, "mass_weighted_distortion_angstrom_root_u": 2.4, "from the edges of Si₀.₇₅Ge₀.₂₅, eV": {"over_valence": 0.37, "under_conduction": 0.55}, "from the edges of Si, eV": {"over_valence": 0.63, "under_conduction": 0.5}, "at the fixed atoms of charge 0": {"vertical_level_eV": 0.53, "relaxation_energy_eV": 0.16}, "at the fixed atoms of charge −1": {"vertical_level_eV": 0.22, "relaxation_energy_eV": 0.14}, "eV in a cell of twice the area": 0.35}}, {"charges": "−1/−2", "eV": {"HSE06": 0.9, "HISS": 1.07, "TASK": 0.82, "r²SCAN": 0.67}, "against Si₀.₇₅Ge₀.₂₅": {"in the gap": ["HSE06", "HISS", "TASK"], "over the conduction edge": ["r²SCAN"]}, "in_HSE06": {"both_charges_can_be_the_lowest": true, "mass_weighted_distortion_angstrom_root_u": 2.0, "from the edges of Si₀.₇₅Ge₀.₂₅, eV": {"over_valence": 0.9, "under_conduction": 0.01}, "from the edges of Si, eV": {"over_valence": 1.17, "under_conduction": -0.04}, "at the fixed atoms of charge −1": {"vertical_level_eV": 1.01, "relaxation_energy_eV": 0.11}, "at the fixed atoms of charge −2": {"vertical_level_eV": 0.77, "relaxation_energy_eV": 0.13}, "eV in a cell of twice the area": 0.91}}], "U = E(q+1) + E(q−1) − 2E(q), in eV, by q": {"+2": {"r²SCAN": 0.02}, "+1": {"HSE06": 0.4, "HISS": 0.42, "TASK": 0.34, "r²SCAN": 0.28}, "0": {"HSE06": 0.32, "HISS": 0.42, "TASK": 0.28, "r²SCAN": 0.27}, "−1": {"HSE06": 0.54, "HISS": 0.57, "TASK": 0.59, "r²SCAN": 0.45}}, "charge_states": [{"charge": "+2", "formation_energy_eV": {"HSE06": 2.28, "HISS": 2.51, "r²SCAN": 2.03}, "in_HSE06": {"net_spin_moment_mu_B": 1, "atoms": [{"atom": "Au241", "bonds_angstrom": {"Si130": 2.441, "Si125": 2.441, "Si150": 2.454, "Si145": 2.473}, "bond_angles_degrees": [105.3, 106.8, 107.9, 109.4, 112.8, 114.5], "iao_charge": 0.59}], "new_bonds_angstrom": {"Si125–Au241": 2.44, "Si130–Au241": 2.44, "Si145–Au241": 2.47, "Si150–Au241": 2.45}, "largest_move_of_a_host_atom_angstrom": {"within 5 Å": 0.14, "beyond": 0.05}, "hirshfeld_spins": {"Au241": 0.18, "Si125": 0.13, "Si130": 0.1, "Si150": 0.07}, "hyperfine_couplings_MHz": [{"atom": "Si125", "isotope": "Si-29", "isotropic": -45.9, "principal_values": [-90.0, -24.3, -23.3]}, {"atom": "Si130", "isotope": "Si-29", "isotropic": -32.1, "principal_values": [-62.0, -17.7, -16.7]}, {"atom": "Au241", "isotope": "Au-197", "isotropic": -38.5, "principal_values": [-51.7, -46.9, -16.9]}, {"atom": "Si150", "isotope": "Si-29", "isotropic": -18.5, "principal_values": [-40.2, -8.4, -6.9]}], "localised_orbitals": [{"eV": -0.22, "spin": "down", "filling": 0.0, "share_on_the_near_atoms": 0.59, "largest_shares": {"Au241": 0.13, "Si125": 0.08, "Si130": 0.08, "Si150": 0.06}}, {"eV": -0.18, "spin": "up", "filling": 0.0, "share_on_the_near_atoms": 0.58, "largest_shares": {"Si145": 0.14, "Au241": 0.14, "Si125": 0.06, "Si130": 0.05}}, {"eV": -0.11, "spin": "up", "filling": 0.0, "share_on_the_near_atoms": 0.56, "largest_shares": {"Au241": 0.13, "Si150": 0.12, "Si130": 0.07, "Si145": 0.04}}], "included_correction_for_periodic_images_eV": 0.11, "near_atoms_angstrom": {"Au241": [0.04, -0.03, 0.02], "Si125": [-0.69, 1.87, -1.33], "Si145": [-1.87, -0.65, 1.46], "Si130": [0.76, -1.97, -1.28], "Si150": [1.94, 0.52, 1.47], "Si116": [1.23, 2.34, -2.65], "Ge120": [-1.17, -2.47, -2.62], "Si156": [1.22, 2.36, 2.77], "Si115": [-2.46, 1.21, -2.69], "Si135": [-3.63, -1.26, 0.03], "Si131": [-1.22, 3.64, 0.09], "Si133": [3.69, 1.14, 0.03], "Si155": [-2.41, 1.2, 2.79], "Si112": [2.5, -1.28, -2.69], "Si160": [-1.15, -2.48, 2.77], "Si132": [1.29, -3.76, 0.11], "Si152": [2.49, -1.31, 2.82]}}, "change of HSE06's formation energy in a cell of twice the area, eV": 0.08}, {"charge": "+1", "formation_energy_eV": {"HSE06": 1.93, "HISS": 2.18, "r²SCAN": 1.7}, "in_HSE06": {"net_spin_moment_mu_B": 0, "atoms": [{"atom": "Au241", "bonds_angstrom": {"Si130": 2.412, "Si125": 2.422, "Si150": 2.438, "Si145": 2.446}, "bond_angles_degrees": [100.8, 102.0, 109.9, 113.2, 113.4, 117.8], "iao_charge": 0.62}], "new_bonds_angstrom": {"Si125–Au241": 2.42, "Si130–Au241": 2.41, "Si145–Au241": 2.45, "Si150–Au241": 2.44}, "largest_move_of_a_host_atom_angstrom": {"within 5 Å": 0.2, "beyond": 0.07}, "localised_orbitals": [{"eV": 0.17, "spin": "both", "filling": 0.0, "share_on_the_near_atoms": 0.64, "largest_shares": {"Au241": 0.15, "Si145": 0.14, "Si125": 0.11, "Si116": 0.04}}, {"eV": 0.25, "spin": "both", "filling": 0.0, "share_on_the_near_atoms": 0.64, "largest_shares": {"Au241": 0.15, "Si150": 0.14, "Si130": 0.11, "Ge120": 0.04}}], "included_correction_for_periodic_images_eV": 0.03, "near_atoms_angstrom": {"Au241": [0.03, -0.05, 0.0], "Si125": [-0.75, 1.86, -1.27], "Si145": [-1.9, -0.56, 1.4], "Si150": [1.96, 0.45, 1.41], "Si130": [0.85, -1.96, -1.23], "Si116": [1.19, 2.31, -2.6], "Ge120": [-1.12, -2.43, -2.57], "Si156": [1.22, 2.32, 2.71], "Si160": [-1.15, -2.42, 2.72], "Si115": [-2.48, 1.22, -2.69], "Si135": [-3.67, -1.24, 0.04], "Si131": [-1.24, 3.67, 0.09], "Si133": [3.73, 1.13, 0.03], "Si155": [-2.45, 1.21, 2.81], "Si112": [2.53, -1.31, -2.71], "Si152": [2.51, -1.32, 2.81], "Si132": [1.32, -3.8, 0.1]}}, "change of HSE06's formation energy in a cell of twice the area, eV": 0.05, "higher_forms_without_the_electronic_search": {"r²SCAN": [{"eV_higher": 0.09, "net_spin_moment_mu_B": 0, "new_bonds_angstrom": {"Si125–Au241": 2.4, "Si130–Au241": 2.44, "Si145–Au241": 2.41, "Si150–Au241": 2.43}}]}}, {"charge": "0", "formation_energy_eV": {"HSE06": 1.98, "HISS": 2.27, "r²SCAN": 1.65}, "in_HSE06": {"net_spin_moment_mu_B": 1, "atoms": [{"atom": "Au241", "bonds_angstrom": {"Si125": 2.4, "Si130": 2.405, "Si150": 2.415, "Si145": 2.439}, "bond_angles_degrees": [97.8, 107.9, 108.4, 111.2, 114.9, 116.1], "iao_charge": 0.62}], "new_bonds_angstrom": {"Si125–Au241": 2.4, "Si130–Au241": 2.4, "Si145–Au241": 2.44, "Si150–Au241": 2.42}, "largest_move_of_a_host_atom_angstrom": {"within 5 Å": 0.19, "beyond": 0.09}, "hirshfeld_spins": {"Si145": 0.19, "Au241": 0.19, "Si125": 0.1, "Si116": 0.04}, "hyperfine_couplings_MHz": [{"atom": "Si145", "isotope": "Si-29", "isotropic": -123.6, "principal_values": [-183.2, -94.4, -93.2]}, {"atom": "Si125", "isotope": "Si-29", "isotropic": -49.5, "principal_values": [-78.2, -35.8, -34.5]}, {"atom": "Au241", "isotope": "Au-197", "isotropic": -38.5, "principal_values": [-56.6, -52.1, -6.7]}, {"atom": "Si116", "isotope": "Si-29", "isotropic": -25.6, "principal_values": [-35.0, -21.7, -20.1]}], "localised_orbitals": [{"eV": -0.06, "spin": "up", "filling": 1.0, "share_on_the_near_atoms": 0.57, "largest_shares": {"Au241": 0.13, "Si145": 0.12, "Si125": 0.09, "Si116": 0.04}}, {"eV": 0.54, "spin": "down", "filling": 0.0, "share_on_the_near_atoms": 0.67, "largest_shares": {"Au241": 0.16, "Si145": 0.14, "Si125": 0.08, "Si130": 0.07}}, {"eV": 0.58, "spin": "up", "filling": 0.0, "share_on_the_near_atoms": 0.65, "largest_shares": {"Au241": 0.16, "Si150": 0.14, "Si130": 0.12, "Si156": 0.04}}, {"eV": 0.63, "spin": "down", "filling": 0.0, "share_on_the_near_atoms": 0.66, "largest_shares": {"Au241": 0.16, "Si150": 0.13, "Si130": 0.09, "Si145": 0.06}}], "included_correction_for_periodic_images_eV": 0.0, "near_atoms_angstrom": {"Au241": [0.0, 0.0, 0.0], "Si125": [-0.69, 1.87, -1.34], "Si130": [0.85, -1.9, -1.2], "Si150": [1.93, 0.4, 1.39], "Si145": [-1.85, -0.63, 1.46], "Ge120": [-1.11, -2.41, -2.55], "Si156": [1.21, 2.29, 2.7], "Si116": [1.2, 2.37, -2.66], "Si135": [-3.64, -1.24, 0.07], "Si131": [-1.23, 3.65, 0.06], "Si115": [-2.46, 1.26, -2.7], "Si133": [3.7, 1.12, 0.04], "Si160": [-1.19, -2.47, 2.77], "Si155": [-2.45, 1.18, 2.81], "Si112": [2.52, -1.29, -2.69], "Si132": [1.3, -3.77, 0.1], "Si152": [2.5, -1.34, 2.82]}}, "change of HSE06's formation energy in a cell of twice the area, eV": 0.03, "higher_forms_without_the_electronic_search": {"HSE06": [{"eV_higher": 0.04, "net_spin_moment_mu_B": 3, "new_bonds_angstrom": {"Si125–Au241": 2.44, "Si130–Au241": 2.43, "Si145–Au241": 2.43, "Si150–Au241": 2.43}}], "r²SCAN": [{"eV_higher": 0.03, "net_spin_moment_mu_B": 3, "new_bonds_angstrom": {"Si125–Au241": 2.42, "Si130–Au241": 2.41, "Si145–Au241": 2.42, "Si150–Au241": 2.42}}]}}, {"charge": "−1", "formation_energy_eV": {"HSE06": 2.34, "HISS": 2.77, "r²SCAN": 1.87}, "in_HSE06": {"net_spin_moment_mu_B": 0, "atoms": [{"atom": "Au241", "bonds_angstrom": {"Si130": 2.386, "Si150": 2.389, "Si145": 2.391, "Si125": 2.393}, "bond_angles_degrees": [101.1, 104.1, 108.5, 108.8, 117.3, 117.3], "iao_charge": 0.65}], "new_bonds_angstrom": {"Si125–Au241": 2.39, "Si130–Au241": 2.39, "Si145–Au241": 2.39, "Si150–Au241": 2.39}, "largest_move_of_a_host_atom_angstrom": {"within 5 Å": 0.19, "beyond": 0.09}, "localised_orbitals": [{"eV": 0.17, "spin": "both", "filling": 1.0, "share_on_the_near_atoms": 0.63, "largest_shares": {"Au241": 0.14, "Si125": 0.09, "Si130": 0.07, "Si150": 0.07}}, {"eV": 0.24, "spin": "both", "filling": 1.0, "share_on_the_near_atoms": 0.61, "largest_shares": {"Au241": 0.14, "Si145": 0.1, "Si125": 0.07, "Si130": 0.07}}], "included_correction_for_periodic_images_eV": 0.05, "near_atoms_angstrom": {"Au241": [0.0, -0.03, 0.04], "Si125": [-0.68, 1.76, -1.4], "Si130": [0.85, -1.8, -1.31], "Si150": [1.86, 0.38, 1.48], "Si145": [-1.79, -0.54, 1.53], "Ge120": [-1.1, -2.43, -2.6], "Si131": [-1.21, 3.56, 0.03], "Si116": [1.19, 2.36, -2.69], "Si135": [-3.57, -1.21, 0.1], "Si156": [1.22, 2.3, 2.75], "Si133": [3.62, 1.1, 0.07], "Si132": [1.29, -3.67, 0.06], "Si160": [-1.2, -2.45, 2.79], "Si115": [-2.48, 1.25, -2.74], "Si155": [-2.48, 1.2, 2.87], "Si112": [2.56, -1.31, -2.76], "Si152": [2.52, -1.34, 2.87]}}, "change of HSE06's formation energy in a cell of twice the area, eV": 0.02, "higher_forms_without_the_electronic_search": {"r²SCAN": [{"eV_higher": 1.24, "net_spin_moment_mu_B": 0, "new_bonds_angstrom": {"Si125–Au241": 2.39, "Si130–Au241": 2.45, "Si145–Au241": 2.39, "Si150–Si166": 2.55, "Si156–Au241": 2.47}, "broken_bonds_angstrom": {"Si156–Si166": 3.54}}]}}, {"charge": "−2", "formation_energy_eV": {"HSE06": 3.25, "HISS": 3.85, "r²SCAN": 2.54}, "in_HSE06": {"net_spin_moment_mu_B": 1, "atoms": [{"atom": "Au241", "bonds_angstrom": {"Si130": 2.373, "Si145": 2.375, "Si125": 2.377, "Si150": 2.385}, "bond_angles_degrees": [101.5, 107.3, 111.2, 111.6, 112.0, 112.7], "iao_charge": 0.63}], "new_bonds_angstrom": {"Si125–Au241": 2.38, "Si130–Au241": 2.37, "Si145–Au241": 2.37, "Si150–Au241": 2.38}, "largest_move_of_a_host_atom_angstrom": {"within 5 Å": 0.11, "beyond": 0.05}, "hirshfeld_spins": {"Au241": 0.2, "Si150": 0.16, "Si130": 0.1, "Ge120": 0.04}, "hyperfine_couplings_MHz": [{"atom": "Si150", "isotope": "Si-29", "isotropic": -164.7, "principal_values": [-210.2, -142.8, -141.1]}, {"atom": "Si130", "isotope": "Si-29", "isotropic": -99.3, "principal_values": [-126.9, -86.4, -84.6]}, {"atom": "Au241", "isotope": "Au-197", "isotropic": -27.0, "principal_values": [-44.6, -38.6, 2.2]}, {"atom": "Si156", "isotope": "Si-29", "isotropic": -24.1, "principal_values": [-29.7, -22.2, -20.2]}], "localised_orbitals": [{"eV": 0.63, "spin": "up", "filling": 1.0, "share_on_the_near_atoms": 0.66, "largest_shares": {"Au241": 0.16, "Si145": 0.12, "Si125": 0.09, "Si130": 0.06}}, {"eV": 0.64, "spin": "down", "filling": 1.0, "share_on_the_near_atoms": 0.67, "largest_shares": {"Au241": 0.16, "Si125": 0.14, "Si130": 0.08, "Si150": 0.06}}, {"eV": 0.69, "spin": "down", "filling": 1.0, "share_on_the_near_atoms": 0.67, "largest_shares": {"Au241": 0.16, "Si145": 0.15, "Si125": 0.07, "Si130": 0.06}}, {"eV": 0.78, "spin": "up", "filling": 1.0, "share_on_the_near_atoms": 0.65, "largest_shares": {"Au241": 0.16, "Si150": 0.11, "Si130": 0.09, "Si145": 0.05}}], "included_correction_for_periodic_images_eV": 0.21, "near_atoms_angstrom": {"Au241": [-0.03, -0.02, 0.04], "Si125": [-0.6, 1.82, -1.35], "Si130": [0.78, -1.85, -1.24], "Si150": [1.86, 0.47, 1.41], "Si145": [-1.81, -0.64, 1.48], "Ge120": [-1.1, -2.46, -2.6], "Si131": [-1.2, 3.61, 0.03], "Si156": [1.24, 2.32, 2.74], "Si116": [1.21, 2.39, -2.7], "Si115": [-2.42, 1.26, -2.68], "Si135": [-3.61, -1.24, 0.11], "Si133": [3.67, 1.12, 0.07], "Si155": [-2.46, 1.14, 2.82], "Si112": [2.5, -1.31, -2.7], "Si132": [1.27, -3.72, 0.06], "Si160": [-1.23, -2.48, 2.8], "Si152": [2.48, -1.29, 2.81]}}, "change of HSE06's formation energy in a cell of twice the area, eV": 0.02}], "charges_tried_and_not_held": {"HSE06": {"+3": "a hole lay in the stack's own filled states, wholly or in part", "−3": "an electron lay in the stack's own empty states, wholly or in part"}, "r²SCAN": {"−3": "an electron lay in the stack's own empty states, wholly or in part"}}, "agreement_of_the_functionals": {"formation_energies_of_one_sign": "5 of 5"}, "run_times": ["r²SCAN relaxation in our DFT code (240 atoms): 38 s on 16 vCPUs (AMD EPYC).", "search of the defect's forms with the learned potential PET-MAD, 2 runs (240 atoms): 112 to 297 s each on 16 vCPUs (AMD EPYC, Intel Xeon).", "r²SCAN single point with a search for lower states in our DFT code, 2 runs (240 atoms): 121 to 447 s each on 16 vCPUs (AMD EPYC, AMD EPYC 9755).", "r²SCAN rough single points on the proposed forms in our DFT code, 4 runs (240 atoms): 43 to 175 s each on 16 vCPUs (AMD EPYC 9755, Intel Xeon 6975P-C).", "r²SCAN relaxation in our DFT code, 34 runs (240 atoms): 11 to 39 s each on one H100.", "relaxations with a learned potential, and not DFT, 12 runs (240 atoms): 4 to 11 s each on one shared H100.", "r²SCAN single point with a search for lower states in our DFT code, 5 runs (240 atoms): 15 to 21 s each on one H100.", "HSE06 relaxation in our DFT code, 2 runs (240 to 480 atoms): 15 to 34 s each on one H200.", "HSE06 single point with a search for lower states in our DFT code (240 atoms): 36 s on one H200.", "HSE06 relaxation in our DFT code, 14 runs (240 to 480 atoms): 20 to 86 s each on one H100.", "HSE06 single point with a search for lower states in our DFT code, 13 runs (240 atoms): 44 to 167 s each on one H100.", "HISS single point with a search for lower states in our DFT code, 5 runs (240 atoms): 71 to 102 s each on one H100.", "HISS single point with a search for lower states in our DFT code (240 atoms): 59 s on one H200.", "TASK single point with a search for lower states in our DFT code, 5 runs (240 atoms): 14 to 20 s each on one H100.", "TASK single point with a search for lower states in our DFT code (240 atoms): 140 s on 16 vCPUs (AMD EPYC)."]}